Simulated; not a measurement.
{"formula": "Mg4CdS5", "space_group": "I-4m2", "property": "Seebeck coefficient against doping and temperature", "of": {"carriers": "holes"}, "method": {"name": "Boltzmann equation at a constant relaxation time, on r²SCAN's bands with spin–orbit coupling", "program": "The DFT code and BoltzTraP2 26.3.1", "known_error": "In our only tests with gaps over 1 eV in r²SCAN, on three oxides and TiCoSb, whose gaps reach 2.2 eV, it fell short of all 14 measured coefficients, typically by a third. Our checks add no k-points between the lines that a note describes, so a value can occasionally be off by several times what they show, above all where many bands cross near an edge, as in a supercell."}, "notes": ["Each mass is that of one parabolic band with as many holes and the same conductivity or Seebeck coefficient.", "The values without an axis are for grains of all orientations side by side.", "While one sign of carrier conducts, the coefficient depends on how the relaxation time changes with energy, and not on its length. The second set of values has scattering in proportion to the density of states, which in doped crystals missed measurements by more, nearly always falling short, and sometimes had the wrong sign.", "Doping only moves the Fermi level in the static crystal's bands, which is crude at 10²¹ per cm³. Phonon drag and polarons are left out, and whether the crystal can be so doped or so heated isn't calculated.", "The remaining notes are on the crystal's structure and ground state.", "The gap in r²SCAN is typically 20 to 30% too narrow, by our tests."], "caution": "Some of these results are doubtful; see the notes after them.", "values": {"net_doping_per_cm3": [1e+18, 1e+19, 1e+20, 1e+21], "seebeck_coefficient_microvolt_per_K": {"300 K": [670, 472, 278, 95], "600 K": [738, 540, 342, 146], "900 K": [774, 576, 378, 181]}, "seebeck_coefficient_with_scattering_by_density_of_states_microvolt_per_K": {"300 K": [608, 412, 233, 87], "600 K": [711, 513, 317, 128], "900 K": [748, 550, 352, 156]}, "seebeck_coefficient_by_axis_microvolt_per_K": {"a": {"300 K": [671, 473, 278, 94], "600 K": [737, 539, 341, 145], "900 K": [772, 574, 376, 178]}, "c": {"300 K": [639, 442, 256, 112], "600 K": [764, 566, null, null], "900 K": [null, null, null, null]}}, "conductivity_over_relaxation_time_1e18_per_ohm_m_s": {"300 K": [0.015, 0.14, 1.4, 14], "600 K": [0.014, 0.14, 1.4, 13], "900 K": [0.013, 0.13, 1.3, 12]}, "conductivity_over_relaxation_time_by_axis_1e18_per_ohm_m_s": {"a": {"300 K": [0.021, 0.21, 2.1, 20], "600 K": [0.02, 0.2, 2.0, 19], "900 K": [0.018, 0.18, 1.8, 17]}, "c": {"300 K": [0.0015, 0.015, 0.14, 1.2], "600 K": [0.0014, 0.014, null, null], "900 K": [null, null, null, null]}}, "fermi_level_below_the_valence_band_top_eV": {"300 K": [-0.13, -0.07, -0.01, 0.09], "600 K": [-0.32, -0.2, -0.08, 0.07], "900 K": [-0.52, -0.35, -0.16, 0.04]}, "conductivity_mass_in_electron_masses": {"300 K": [1.9, 1.9, 2.0, 2.0], "600 K": [2.1, 2.1, 2.1, 2.1], "900 K": [2.2, 2.2, 2.2, 2.3]}, "seebeck_mass_in_electron_masses": {"300 K": [3.9, 3.9, 4.0, 3.4], "600 K": [3.3, 3.3, 3.3, 2.9], "900 K": [2.9, 2.9, 2.9, 2.7]}, "highest_power_factor_over_relaxation_time_1e10_W_per_m_K2_s": {"300 K": 15, "600 K": 29, "900 K": 40}, "doping_at_that_power_factor_per_cm3": {"300 K": 4e+20, "600 K": 7e+20, "900 K": 1e+21}, "seebeck_coefficient_at_that_power_factor_microvolt_per_K": {"300 K": 160, "600 K": 172, "900 K": 181}, "gap_of_these_bands_eV": 3.23}, "structure": {"cell": {"a": 4.037, "c": 28.479}, "sites": [["Mg", "4e", 0, 0, 0.2009], ["Mg", "4e", 0, 0, 0.3974], ["Cd", "2a", 0, 0, 0], ["S", "2c", 0, 0.5, 0.25], ["S", "4f", 0, 0.5, 0.054], ["S", "4f", 0, 0.5, 0.6518]], "relaxed_in": "r²SCAN", "starting_structure": "a calculated one, made by putting other elements into a structure from the Materials Project or the Crystallography Open Database and relaxing it with the learned potential PET-OMat"}, "ground_state": {"method": "r²SCAN", "program": "dft", "energy_above_hull_meV_per_atom": 27, "magnetic_order": "none"}, "notes_on_the_results": {"notes": ["The bands have a gap of 3.23 eV, against a gap of 3.25 eV without spin–orbit coupling.", "The sums count the calculated bands' states within 1.2 eV of the band edges, with BoltzTraP2's limit on the Fermi function's argument (fd._FD_XMAX) set to 60. For the second set, our script finds the mean squared velocity at each energy in bins of 0.005 meV, on up to eight randomly shifted k-meshes.", "BoltzTraP2 interpolated the bands from 195 k-points that symmetry leaves distinct, and misses further points near the edges by about 2 meV. The crystal's lattice planes lie up to 14.2 Å apart, so each k-point near a band edge was put on a line of 12 across the zone, at right angles to those planes. As a check, the sums were repeated with lines of half as many, and with a Fourier series that is smoother from one line to the next, each time with other random shifts. That changes the given tables of Seebeck coefficients and conductivities by 5% or less, with a coefficient's size taken as at least 86 μV/K and at most 500. Any that it changes by over 5%, or doesn't give, is null, as is an axis's coefficient wherever its conductivity is. So is any mass or power factor that rests on one, or itself changes by over 10%, or whose best doping isn't settled.", "The highest power factor is sought among the dopings of 10¹⁷ to 10²¹ per cm³ that give the coefficient the carriers' own sign, and leave the Fermi level within 0.5 eV of the gap. At 900 K it is still rising at one of those limits.", "The remaining notes are on the crystal's structure and ground state.", "Another structure of this formula, one from Alexandria in space group P3m1, lies 6 meV per atom below the crystal."]}, "run_times": {"this_property": ["r²SCAN+SOC single point with band energies, 2 runs (10 atoms, 49 k-points): 12 s (bands at 30 k-points) and 26 s (bands at 75 k-points) on 16 vCPUs (AMD EPYC).", "r²SCAN+SOC single point with band energies, 2 runs (10 atoms, 49 k-points): 17 s (bands at 7 k-points) and 56 s (bands at 113 k-points) on 4 vCPUs (AMD EPYC).", "BoltzTraP2, band interpolation and Boltzmann transport, 3 runs (10 atoms, 26 bands): from 56 s to 62 s (both of those: 195 irreducible k-points) on 4 vCPUs (AMD EPYC), summing to 2.9 min.", "Together these used 27 vCPU-minutes."]}}